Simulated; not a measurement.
{"formula": "V2OF5", "space_group": "P1", "property": "electric field gradients and quadrupole couplings", "method": {"name": "r²SCAN+U (U = 1 eV on V)", "program": "dft", "known_error": "In our tests on 74 crystals, none a known magnet or with a U, 83 quadrupole couplings lay typically 10% from the measured ones, but small ones can be far off, and in four salts with nearly degenerate d orbitals Fe's Mössbauer splittings were mostly 1.6 to 3 times too large."}, "notes": ["The gradients are for atoms at rest. Vzz is the tensor's principal value of largest size. A coupling is the size of eQVzz/h, for the isotope's tabulated quadrupole moment Q (Stone, IAEA, INDC(NDS)-0833, 2021). A site's number counts its element's sites in the structure's order.", "The gradients are those of the magnetic state, whose order, uneven filling of the orbitals or slight distortion can give a site a gradient or an asymmetry that the structure's symmetry forbids. Where it makes a site's atoms differ, the largest is given. An NQR line leaves out the hyperfine field of that order, which would split it.", "The remaining notes are on the crystal's structure and ground state.", "In our tests on five chlorides and bromides, the gap in r²SCAN with a U was up to 1.5 eV too narrow. We have tested no fluoride, whose gap may be several eV too narrow.", "r²SCAN+U can choose the wrong magnetic order, or give one to a crystal that really has none."], "caution": "Some of these results are doubtful; see the notes after them.", "values": {"sites": {"V1": {"Vzz_1e21_V_per_m2": 1.41, "asymmetry": 0.89, "Vzz_axis": "at 17° to its shortest bond (to O)", "isotope": "51V", "quadrupole_coupling_size_MHz": 1.77, "highest_NQR_line_MHz": 0.348}, "V2": {"Vzz_1e21_V_per_m2": -10.6, "asymmetry": 0.26, "Vzz_axis": "at 82° to its shortest bond (to F)", "isotope": "51V", "quadrupole_coupling_size_MHz": 13.3, "highest_NQR_line_MHz": 2.83}, "V3": {"Vzz_1e21_V_per_m2": -1.59, "asymmetry": 0.39, "Vzz_axis": "towards a neighbouring O", "isotope": "51V", "quadrupole_coupling_size_MHz": 2.0, "highest_NQR_line_MHz": 0.422}, "V4": {"Vzz_1e21_V_per_m2": -10.8, "asymmetry": 0.15, "Vzz_axis": "along its bonds to F and O", "isotope": "51V", "quadrupole_coupling_size_MHz": 13.6, "highest_NQR_line_MHz": 2.92}, "V5": {"Vzz_1e21_V_per_m2": -11.1, "asymmetry": 0.1, "Vzz_axis": "along its bonds to F and O", "isotope": "51V", "quadrupole_coupling_size_MHz": 14.0, "highest_NQR_line_MHz": 3.0}, "V6": {"Vzz_1e21_V_per_m2": -1.32, "asymmetry": 0.74, "Vzz_axis": "at 88° to its shortest bond (to O)", "isotope": "51V", "quadrupole_coupling_size_MHz": 1.66, "highest_NQR_line_MHz": 0.334}, "O1": {"Vzz_1e21_V_per_m2": -0.71, "asymmetry": 0.28, "isotope": "17O", "quadrupole_coupling_size_MHz": 0.442, "highest_NQR_line_MHz": 0.131}, "O2": {"Vzz_1e21_V_per_m2": 0.62, "asymmetry": 0.23, "isotope": "17O", "quadrupole_coupling_size_MHz": 0.387, "highest_NQR_line_MHz": 0.115}, "O3": {"Vzz_1e21_V_per_m2": -0.77, "asymmetry": 0.31, "isotope": "17O", "quadrupole_coupling_size_MHz": 0.474, "highest_NQR_line_MHz": 0.14}, "F1": {"Vzz_1e21_V_per_m2": 11.6, "asymmetry": 0.11}, "F2": {"Vzz_1e21_V_per_m2": 10.8, "asymmetry": 0.31}, "F3": {"Vzz_1e21_V_per_m2": 10.9, "asymmetry": 0.06}, "F4": {"Vzz_1e21_V_per_m2": 11.1, "asymmetry": 0.27}, "F5": {"Vzz_1e21_V_per_m2": 9.55, "asymmetry": 0.07}, "F6": {"Vzz_1e21_V_per_m2": 10.6, "asymmetry": 0.3}, "F7": {"Vzz_1e21_V_per_m2": 9.53, "asymmetry": 0.39}, "F8": {"Vzz_1e21_V_per_m2": 10.6, "asymmetry": 0.26}, "F9": {"Vzz_1e21_V_per_m2": 10.5, "asymmetry": 0.4}, "F10": {"Vzz_1e21_V_per_m2": 9.7, "asymmetry": 0.35}, "F11": {"Vzz_1e21_V_per_m2": 11.3, "asymmetry": 0.28}, "F12": {"Vzz_1e21_V_per_m2": 11.3, "asymmetry": 0.29}, "F13": {"Vzz_1e21_V_per_m2": 11.6, "asymmetry": 0.2}, "F14": {"Vzz_1e21_V_per_m2": 10.8, "asymmetry": 0.25}, "F15": {"Vzz_1e21_V_per_m2": 11.2, "asymmetry": 0.2}}}, "structure": {"cell": {"a": 5.113, "b": 5.102, "c": 13.264, "alpha": 90.24, "beta": 90.07, "gamma": 119.56}, "sites": [["V", "1a", 0, 0, 0], ["V", "1a", 0.0187, 0.9918, 0.5085], ["V", "1a", 0.3538, 0.6375, 0.3342], ["V", "1a", 0.3721, 0.6688, 0.8416], ["V", "1a", 0.677, 0.3321, 0.1752], ["V", "1a", 0.6971, 0.3009, 0.6671], ["O", "1a", 0.4256, 0.4245, 0.2589], ["O", "1a", 0.7199, 0.9255, 0.9235], ["O", "1a", 0.7671, 0.0848, 0.5935], ["F", "1a", 0.0059, 0.3859, 0.7645], ["F", "1a", 0.0126, 0.6022, 0.2596], ["F", "1a", 0.0785, 0.3235, 0.4235], ["F", "1a", 0.1113, 0.7332, 0.9291], ["F", "1a", 0.2884, 0.9163, 0.4226], ["F", "1a", 0.3107, 0.3373, 0.9261], ["F", "1a", 0.3576, 0.0699, 0.089], ["F", "1a", 0.3587, 0.2679, 0.5893], ["F", "1a", 0.4113, 0.9915, 0.757], ["F", "1a", 0.6124, 0.585, 0.7524], ["F", "1a", 0.6209, 0.0066, 0.2598], ["F", "1a", 0.6838, 0.7205, 0.4272], ["F", "1a", 0.7625, 0.6758, 0.0936], ["F", "1a", 0.9687, 0.2742, 0.0909], ["F", "1a", 0.967, 0.6696, 0.5956]], "relaxed_in": "r²SCAN+U (U = 1 eV on V)", "starting_structure": "a calculated one from the Materials Project"}, "ground_state": {"method": "r²SCAN+U", "program": "dft", "energy_above_hull_meV_per_atom": 0, "magnetic_order": "ferrimagnetic", "kind_of_order_is_decided_in_this_method": false}, "notes_on_the_results": {"notes": ["By Löwdin's projections, V2's d orbitals hold 3.05 electrons, and dxy + dx²−y² − (dxz + dyz)/2 − dz² is −0.66, with z along the axis of Vzz; V4's d orbitals hold 3.06 electrons, and dxy + dx²−y² − (dxz + dyz)/2 − dz² is −0.74, with z along the axis of Vzz; V5's d orbitals hold 3.06 electrons, and dxy + dx²−y² − (dxz + dyz)/2 − dz² is −0.75, with z along the axis of Vzz. These counts move charge from anions to cations, so they compare only between sites with like neighbours, and to about 0.03 electron. A positive imbalance makes Vzz more positive, but uneven p orbitals, which aren't counted, often outweigh it.", "Where the asymmetry is near 1, Vzz's sign and axis say little.", "The remaining notes are on the crystal's structure and ground state.", "The magnetic order is undecided, since the lowest states are too close to rank with confidence.", "The electrons with a U may settle in several states, and this is the lowest that a search found in this cell."]}, "run_times": {"this_property": ["r²SCAN+U single point with electric field gradients (24 atoms, 160 k-points, spin-polarised): 2.9 min on 16 vCPUs (AMD EPYC).", "r²SCAN+U single point (24 atoms, 160 k-points, spin-polarised): 3.4 min on 16 vCPUs (AMD EPYC).", "Together these used 1.7 vCPU-hours."]}}